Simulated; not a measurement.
{"material": "A free film of monoclinic (P2₁/c) Hf0.5Zr0.5O2 with (001) faces, 6 layers of cations thick, at its crystal's own lattice, with 1 × (O replaced by 2 Cl) on each face of the cell", "series": ["A free film of monoclinic (P2₁/c) Hf0.5Zr0.5O2 with (001) faces, 6 layers of cations thick, at its crystal's own lattice, with both faces ended alike. What changes is the ending.", "A free film of a compound in the phase monoclinic (P2₁/c) with (001) faces, 6 layers of cations thick, at its crystal's own lattice, with 1 × (O replaced by 2 Cl) on each face of the cell. What changes is the compound.", "A free film of Hf0.5Zr0.5O2 with faces that come from the fluorite cube's {100}, 6 layers of cations thick, at its crystal's own lattice, with 1 × (O replaced by 2 Cl) on each face of the cell. What changes is the phase and its face."], "method": "Plane-wave PAW DFT in VASP 6.6.1, with static nuclei and a 600 eV cutoff, on a neutral periodic film of Hf6Zr6O22Cl4 with 14 Å of vacuum and a dipole correction. It was cut from the crystal's r²SCAN+rVV10 structure (indexed on a cell of 5.109, 5.208 and 5.269 Å at 90.0°, 99.2° and 90.0°), with a face of 5.109 × 5.208 Å at 90.0°. Hf and Zr fill alternate planes, which cross the film. Energies are on a 2×2 k-mesh that is shifted off Γ. Levels are on a 2×2 one with Γ, which can miss a band's edge, and so are HSE06's energies, as differences from r²SCAN+rVV10's. One-shot HSE06 is HSE06's energy and levels on r²SCAN+rVV10's orbitals, without self-consistency. There is no vibrational energy, substrate or electrode. The learned potential PET-MAD, with an electrostatic term of ours, relaxed 858 arrangements of a face on 1 cut of the crystal, with the inside held, and then 12 whole films. With its steps, r²SCAN+rVV10 relaxed 1 structure. No larger cell was searched, and no other phase unless the film fell into it. Every atom was free, with no symmetry. The other functionals' values are single points on that structure and on its crystal's. By our own marks, a film keeps its phase if at most a twentieth of its middle layers' bonds break, as few are new, and as vectors they lie within 0.42 Å of the crystal's on average. A bond that moves by over 1.2 Å counts as broken.", "known_errors": ["We have no measured energy for this sort of ending.", "The crystals' ionisation energies in HSE06, one-shot or self-consistent, against 9 from photoemission on oxides and GaN: 7% off on average (our mark is 10%), and 3 are too large in size; the changes between them are 71% off (mark 50%), and 24 of 27 go the right way. This missed our marks.", "A search with twice the effort, from another seed, found a lower form, by over 0.02 J/m², in 3 of 34 films with an ending or moved ions that keep their phase. The largest gain was 0.09 J/m², or 8% of their mean surface energy.", "The records give the forms so found, but a film with no such start may have missed as much.", "In PBEsol, Quantum ESPRESSO's energies for each area differ from VASP's by 1.1% on average, in 82 of our bare films.", "On average over the 306 of our bare Hf0.5Zr0.5O2 films that had both, one-shot HSE06 differs from self-consistent HSE06 by 0.2% in the energy for each area, +0.05 eV (+0.6%) in the ionisation energy and +0.13 eV (+2.4%) in the gap."], "thickness_at_the_crystal's_density_nm": 1.56, "r²SCAN+rVV10_phase": "Of the 42 bonds that its middle has as cut, it has broken 0, and it has made 0 new. As vectors they lie 0.15 Å from the crystal's. The coordination there is 6.8. So it keeps its phase.", "energies": {"about": "The film's energy over that of its crystal and the gases, for the area of its two faces, so it's their mean. The cell takes up 4 HCl and gives off 2 H2O, as free molecules at 0 K.", "surface_energy_J_per_m2": {"r²SCAN+rVV10": 0.753, "r²SCAN": 0.719, "PBEsol": 0.664, "LDA": 0.658, "one-shot HSE06": 0.693, "HSE06": 0.692, "spread_as_percent_of_the_main_value": 13}, "the_compound's_usual_phase": "monoclinic (P2₁/c)", "the_film's_energy_over_that_phase's_crystal_and_the_gases_meV_per_cation": {"r²SCAN+rVV10": 208.8, "r²SCAN": 199.3, "PBEsol": 183.9, "LDA": 182.2, "one-shot HSE06": 191.8, "HSE06": 191.5}, "its_own_crystal's_part_of_that_meV_per_cation": {"r²SCAN+rVV10": 0.4, "r²SCAN": 0.3, "PBEsol": 0.1, "LDA": 0.3, "one-shot HSE06": 0.1, "HSE06": 0.1}, "coverage": "3.76 × (O replaced by 2 Cl) per nm²", "energy_of_the_change_from_the_bare_film_eV": {"for": "each (O replaced by 2 Cl)", "r²SCAN+rVV10": -1.945, "r²SCAN": -1.578, "PBEsol": -1.586, "LDA": -2.073, "one-shot HSE06": -1.412, "HSE06": -1.41, "methods_agree_on_the_sign": "yes"}}, "r²SCAN+rVV10_stress": {"about": "The film's stress beyond its crystal's, as the mean of its two faces. It's positive where a face would shrink, and x is along the cell's first axis."}, "levels_eV": {"the_top's_vacuum_over_the_bottom's": {"r²SCAN+rVV10": 0.41, "r²SCAN": 0.41, "PBEsol": 0.37, "LDA": 0.37, "HSE06": 0.44}, "about_the_edges": "Against the vacuum beside each face. The film's own edges are its last filled and first empty levels, wherever in the film they lie. The crystal's edges are those of the bulk, placed by the mean potential at the middle layers' cations, so they leave out surface states and confinement.", "the_film's_own_edges": {"r²SCAN+rVV10": {"top": {"ionisation_energy": 8.43, "electron_affinity": 4.54}, "bottom": {"ionisation_energy": 8.02, "electron_affinity": 4.13}, "gap": 3.89}, "one-shot HSE06": {"top": {"ionisation_energy": 9.06, "electron_affinity": 4.07}, "bottom": {"ionisation_energy": 8.65, "electron_affinity": 3.66}, "gap": 4.99}, "HSE06": {"top": {"ionisation_energy": 9.03, "electron_affinity": 4.19}, "bottom": {"ionisation_energy": 8.59, "electron_affinity": 3.76}, "gap": 4.84}}, "the_crystal's_edges": {"r²SCAN+rVV10": {"top": {"ionisation_energy": 8.6, "electron_affinity": 4.28}, "bottom": {"ionisation_energy": 8.19, "electron_affinity": 3.87}, "gap": 4.32}, "one-shot HSE06": {"top": {"ionisation_energy": 9.33, "electron_affinity": 3.83}, "bottom": {"ionisation_energy": 8.92, "electron_affinity": 3.42}, "gap": 5.51}, "HSE06": {"top": {"ionisation_energy": 9.33, "electron_affinity": 3.92}, "bottom": {"ionisation_energy": 8.89, "electron_affinity": 3.48}, "gap": 5.41}}, "change_in_the_crystal's_ionisation_energy_from_the_bare_film_as_the_faces'_mean": {"r²SCAN+rVV10": 0.71, "one-shot HSE06": 0.72, "HSE06": 0.73, "methods_agree_on_the_sign": "yes"}}, "r²SCAN+rVV10_structure": {"about": "Coordinations are Hoppe's effective ones, with their weighted bond lengths. An anion's charge is Bader's, with its hydrogens'. A face's anions are those down to 1.2 Å under its outer layer of cations.", "space_group_within_0.05_A": "P1", "its_cut_leaves_two_like_faces": true, "the_crystal": {"coordination": 6.7, "bond_A": 2.134, "bader_charge_e": 2.66, "anions": ["4 O on 3 cations at 2.09 Å, -1.31 e", "4 O on 4 cations at 2.20 Å, -1.36 e"]}, "layers_of_cations_from_the_top": {"coordination": [5.3, 6.9, 6.8, 6.8, 7.0, 5.5], "bond_A": [2.15, 2.15, 2.135, 2.134, 2.153, 2.159], "bader_charge_e": [2.58, 2.66, 2.66, 2.66, 2.66, 2.58]}, "spacings_between_them_A": [2.391, 2.531, 2.55, 2.528, 2.386], "their_changes_from_the_crystal's_percent": [-8.0, -2.7, -1.9, -2.8, -8.3], "each_face's_anions_and_any_foreign_ones_inside": {"top": ["1 Cl on 1 cation at 2.38 Å, -0.63 e", "1 Cl on 2 cations at 2.64 Å, -0.66 e", "2 O on 3 cations at 2.12 Å, -1.28 e", "2 O on 4 cations at 2.19 Å, -1.34 e"], "bottom": ["1 Cl on 1 cation at 2.39 Å, -0.64 e", "1 Cl on 2 cations at 2.62 Å, -0.67 e", "2 O on 3 cations at 2.10 Å, -1.28 e", "2 O on 4 cations at 2.19 Å, -1.34 e"]}, "cell_A": [[5.109, 0.0, 0.0], [0.0, 5.208, 0.0], [0.0, 0.0, 31.0]], "fractional_positions": {"Cl": "0.7589 0.1621 0.7736; 0.3682 0.6740 0.7562; 0.7980 0.2931 0.2399; 0.4035 0.8097 0.2264", "Zr": "0.7173 0.9659 0.7046; 0.7224 0.5361 0.6242; 0.7797 0.9649 0.5446; 0.8499 0.5407 0.4622; 0.9181 0.9651 0.3786; 0.9660 0.5430 0.3035", "Hf": "0.2155 0.4606 0.6907; 0.2686 0.0370 0.6168; 0.3367 0.4603 0.5332; 0.4074 0.0364 0.4510; 0.4600 0.4657 0.3715; 0.4642 0.0345 0.2927", "O": "0.8662 0.6185 0.6903; 0.0709 0.1002 0.6896; 0.5378 0.2432 0.6658; 0.4319 0.7574 0.6602; 0.1028 0.3993 0.6243; 0.9108 0.8775 0.6105; 0.5733 0.2573 0.5823; 0.4738 0.7426 0.5777; 0.1393 0.1306 0.5498; 0.9801 0.6322 0.5283; 0.6391 0.2415 0.5000; 0.5396 0.7582 0.4953; 0.2046 0.3651 0.4678; 0.0460 0.8732 0.4462; 0.7034 0.2596 0.4176; 0.6041 0.7449 0.4130; 0.2746 0.1258 0.3857; 0.0787 0.5978 0.3716; 0.7421 0.2458 0.3350; 0.6371 0.7557 0.3297; 0.1078 0.9043 0.3082; 0.3102 0.3795 0.3060"}}, "run_times": ["a search of the faces with the learned potential PET-MAD, 5 runs (36 to 38 atoms): 219 to 323 s each on 16 vCPUs (AMD EPYC, Intel Xeon).", "relaxations with the learned potential PET-MAD, 2 runs (36 to 38 atoms): 36 to 45 s each on 8 vCPUs (AMD EPYC, Intel Xeon).", "a film's PBEsol single point in Quantum ESPRESSO (36 atoms): 506 s on 16 vCPUs (AMD EPYC).", "a crystal's PBEsol single point in Quantum ESPRESSO (12 atoms): 38 s on 8 vCPUs (AMD EPYC)."]}